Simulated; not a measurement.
{"formula": "Sr2Ir3Sn", "space_group": "R-3m", "property": "relaxed structure and formation energy", "method": {"name": "r²SCAN", "program": "our DFT code", "known_error": "On alloys and other crystals with few anions or none in our tests, it missed measured formation enthalpies by 0.05 eV per atom and volumes by 1.5% on average. Its competing phases and elements may have used any of our builds. Put on one zero, their energies agreed within 0.13 meV per atom in nine of ten, but about one magnetic run in fifty ended in another state."}, "notes": ["A learned potential took the relaxation's first steps, and DFT finished it. No distortion of lower symmetry was looked for, except any that an order of spins or orbitals brings, so the crystal may be unstable against one.", "The values with spin–orbit coupling rest on a further run, with no atom moved. All the others leave it out. In our tests on six compounds, our DFT code and VASP differed by 0.01 eV per atom on average in the coupling's effect on the formation energy.", "The hull is built from a list of measured and predicted phases of these elements, in the same method. Most of those were relaxed by a learned potential and then loosely by DFT, which in a few left the potential's cell as it was.", "In our tests the cohesive energies of 22 transition metals missed by 0.4 eV per atom on average, and a compound carries its elements' errors in proportion.", "The states at the Fermi level are averaged over about 0.1 eV.", "The formation energy is relative to fcc Sr (ferromagnetic in r²SCAN, unlike the real metal; the moments lower that metal by about 8 meV per Sr atom), fcc Ir and grey Sn.", "Our list of phases has no other structure of this formula, so none was compared.", "r²SCAN puts grey tin, the reference for Sn, about 0.1 eV per atom too far below white tin, the metal (against the real difference in Mehl et al., arXiv:2010.07168). So a metal's formation energy can be about 0.1 eV too high for each Sn atom, as our fit to measured intermetallics also finds, with a wide scatter. That changes its energy above the hull only where elemental Sn is a competing phase."], "caution": "Some of these results are doubtful; see the notes after them.", "structure": {"cell": {"a": 5.708, "c": 13.059}, "sites": [["Sr", "6c", 0, 0, 0.3769], ["Ir", "9d", 0.5, 0, 0.5], ["Sn", "3a", 0, 0, 0]], "relaxed_in": "r²SCAN", "before_relaxation": {"source": "a calculated one from the Alexandria database", "space_group": "R-3m", "cell": {"a": 5.733, "c": 13.218}, "sites": [["Sr", "6c", 0, 0, 0.3768], ["Ir", "9d", 0.5, 0, 0.5], ["Sn", "3a", 0, 0, 0]]}}, "values": {"formation_energy_eV_per_atom": -0.38, "energy_above_hull_meV_per_atom": 110, "cohesive_energy_eV_per_atom": 5.08, "band_gap_eV": 0.0, "states_at_fermi_level_per_eV_per_atom": 0.61, "unenhanced_sommerfeld_coefficient_mJ_per_K2_per_mol_of_atoms": 1.43, "density_g_per_cm3": 11.77, "volume_Å3_per_atom": 20.47, "magnetic_order": "none", "formation_energy_with_spin_orbit_eV_per_atom": -0.365, "band_gap_with_spin_orbit_eV": 0.0, "states_at_fermi_level_with_spin_orbit_per_eV_per_atom": 0.92, "dimensions_of_bonding": 3, "is_polar": false, "nearest_neighbours_Å": {"Ir–Sn": 2.73, "Sr–Ir": 3.2}, "neighbours": {"Sr": "9 Ir (3 at 3.20 and 6 at 3.28 Å), 4 Sr (1 at 3.22 and 3 at 3.49 Å) and 3 Sn at 3.34 Å", "Ir": "2 Sn at 2.73 Å, 4 Ir at 2.85 Å and 6 Sr (2 at 3.20 and 4 at 3.28 Å)", "Sn": "6 Ir at 2.73 Å and 6 Sr at 3.34 Å [icosahedron]"}, "lowest_mixture_of_other_formulas": [{"formula": "SrIr2", "space_group": "P4_132", "share_of_atoms": 0.417, "formation_energy_eV_per_atom": -0.379, "structure_is_from": "our own calculations"}, {"formula": "Sr3Ir4Sn4", "space_group": "I-43m", "share_of_atoms": 0.306, "formation_energy_eV_per_atom": -0.583, "structure_is_from": "the Materials Project"}, {"formula": "Sr2Ir2Sn", "space_group": "C2/c", "share_of_atoms": 0.278, "formation_energy_eV_per_atom": -0.554, "structure_is_from": "OQMD"}], "energy_above_that_mixture_meV_per_atom": 110}, "notes_on_the_results": {"notes": ["No lower state came from starting with parallel or opposed spins.", "Spin–orbit coupling's change in the states at the Fermi level is so large that it may come from a sharp peak in the density of states, and is then unreliable."]}, "run_times": {"relaxation_and_ground_state": ["The learned potential PET-MAD, first guess at the structure, which DFT may not use (6 atoms): 12 s on 4 vCPUs (AMD EPYC).", "Our DFT code, r²SCAN single point, 10 runs: from 6 s (6 atoms, 7×7×7 k-mesh, light settings) to 18 s (12 atoms, 200 k-points, spin-polarised, light settings) on 4 vCPUs (AMD EPYC), summing to 1.7 min.", "Our DFT code, r²SCAN single point, 3 runs (12 atoms, spin-polarised, light settings): from 13 s (160 k-points) to 36 s (200 k-points) on 16 vCPUs, summing to 64 s.", "Our DFT code, r²SCAN relaxation (6 atoms, 7×7×7 k-mesh, 5 steps): 18 s on 4 vCPUs (Intel Xeon).", "Our DFT code, r²SCAN single point with band energies (6 atoms, 7×7×7 k-mesh, bands at 189 k-points): 16 s on 4 vCPUs (AMD EPYC).", "Our DFT code, r²SCAN single point with density of states (6 atoms, 175 k-points, 1,400-point k-mesh for the density of states): 11 s on 4 vCPUs (AMD EPYC).", "Our DFT code, r²SCAN+SOC single point with density of states (6 atoms, 175 k-points, 1,400-point k-mesh for the density of states): 16 s on 16 vCPUs (AMD EPYC).", "Together these used 32 vCPU-minutes."]}}